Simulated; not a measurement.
{"formula": "Ti2CoNiPt2Al2", "space_group": "P-4m2", "property": "magnetocrystalline anisotropy and orbital moments", "method": {"name": "r²SCAN with spin–orbit coupling, in the projected form, by second variation, summed by tetrahedra", "program": "dft", "known_error": "On 20 ferromagnetic metals in our tests, given their measured structures and orders, it had the measured easy direction for 16 and the anisotropy constant within a factor of two for 10, but another order can reverse its sign. r²SCAN has no unique form for spins that can tilt. On 60 random magnets with small cells, in the DFT code but with smearing, older PAW data and coarser k-meshes, the spin–orbit part in its multicollinear form, which we trust less, differed from the projected form's by a median of 21%, and had the other sign for 6. In the projected form, second variation came within 10% of self-consistent runs for 56 of the 58 of those that had both."}, "notes": ["These values belong to the calculated collinear order, which may well not be the real one, and another order would have others.", "With so heavy an element, second variation can be a third off a self-consistent result.", "The anisotropy is for 0 K, and includes the dipolar energy. We haven't tested the orbital moments against measurements.", "An element's sites are numbered as they come in the structure.", "The remaining notes are on the crystal's structure and ground state.", "r²SCAN can give a metal moments that are too large, or that the real one lacks, and can choose the wrong order."], "caution": "The crystal's structure or ground state is in some doubt; see the notes after the results.", "values": {"anisotropy_constant_MJ_per_m3": 0.11, "anisotropy_energy_meV_per_magnetic_atom": 0.077, "easy_axis": "a", "hard_axis": "c", "direction_is_clear_of_the_k_point_error": true, "orbital_moments_μB": {"spins along a": {"Ti": 0.009, "Co": 0.039, "Pt2": 0.01}, "spins along b": {"Ti": -0.007, "Co": 0.036, "Pt2": 0.005}}}, "structure": {"cell": {"a": 4.311, "c": 5.994}, "sites": [["Ti", "2g", 0, 0.5, 0.2524], ["Co", "1a", 0, 0, 0], ["Ni", "1c", 0.5, 0.5, 0.5], ["Pt", "1b", 0.5, 0.5, 0], ["Pt", "1d", 0, 0, 0.5], ["Al", "2g", 0, 0.5, 0.75]], "relaxed_in": "r²SCAN", "starting_structure": "a calculated one from the Open Quantum Materials Database"}, "ground_state": {"method": "r²SCAN", "program": "dft", "energy_above_hull_meV_per_atom": 0, "magnetic_order": "antiferromagnetic", "kind_of_order_is_decided_in_this_method": false}, "notes_on_the_results": {"notes": ["In the calculated order, spins are opposed in half of the Co–Co pairs at 4.31 Å and in none at 5.99 Å. The real crystal's pattern can be another.", "Spin–orbit coupling is added to the collinear state by second variation. In r²SCAN the spin moments within atomic spheres are Co ±1.69, Pt2 ±0.04 μB.", "The easiest direction is a. Spins along b cost 0.077 meV per magnetic atom more, and along c, the hardest, 0.145. The barrier between the first two is K = 0.111 MJ/m³, to within about 0.017 from the k-points and how they are summed. The order has less symmetry than the crystal, and this is for the domain whose spins are reversed by the shortest step along b and kept by that along a.", "In meV per magnetic atom, the energy along b less that along a is made of +0.066 from spin–orbit coupling in second variation with smearing, +0.000 from removing the smearing and +0.011 from the dipolar fields between the atoms (without a sample's shape). Half the change in each element's spin–orbit energy is Ti +0.007, Co +0.097, Ni −0.008, Pt −0.009, Al −0.001. That splits what two elements cause together equally between them, and would add up to the first part if second order were exact.", "Orbital moments are means over a site's atoms, projected on orthogonalised (Löwdin) atomic orbitals, in second variation, and positive where parallel to the atom's spin.", "The dipolar part is summed over the spin density of the run without spin–orbit coupling. It leaves out each atom's field on itself, taking an atom to be all the points that lie nearest to it.", "In its projected form, r²SCAN sees the spin density only along the direction that is being tested, so a tilt of the spins away from that direction has no exchange field.", "The finest k-mesh has 1,728 points. The directions' energies are summed on it by tetrahedra, which have no smearing but converge more slowly with the k-mesh. The density, the spin and orbital moments and the elements' shares have a Gaussian smearing of 0.1 eV. The PAW data and the cutoff, of 627 eV, are the defaults of the DFT code.", "The remaining notes are on the crystal's structure and ground state.", "The magnetic order is undecided, since the lowest states are too close to rank with confidence."]}, "run_times": {"this_property": ["r²SCAN single point (16 atoms, 216 k-points, spin-polarised): 58 s on 8 vCPUs (Intel Xeon).", "NumPy and SciPy, dipolar sum over the spin density: 8 s on 8 vCPUs (Intel Xeon).", "r²SCAN single point with force-theorem magnetic anisotropy, continued from the converged state (16 atoms, 216 k-points, 1,728-point k-mesh for the non-self-consistent bands, spin-polarised): 10 min on 8 vCPUs (Intel Xeon).", "Together these used 89 vCPU-minutes."]}}